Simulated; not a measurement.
{"what": "Modifying a surface, as before an etch: added HCl, on hydroxylated monoclinic ZrO₂(001), with 7.5 bridging OH per nm²", "coverage": "2 HCl molecules in the cell, which is 1.9 per nm², or 1/2 for each (1×1) cell of the unreconstructed face", "series": "The coverage changes, through 1, 2, 4, 6 and 8 in the cell.", "method": "Plane-wave PAW DFT in our DFT code, with a smooth cutoff centred on 570 eV, a Γ-centred 2×2 mesh, a dipole correction, and Gaussian smearing of 0.02 eV, extrapolated to zero. Slabs and gases were relaxed in r²SCAN+rVV10. RPBE, rev-vdW-DF2 and HSE06 are single points on the r²SCAN+rVV10 structures and lattice, and of those only rev-vdW-DF2 has dispersion. The cell keeps the untreated lattice, so a modified layer can be strained. Energies have no zero-point, thermal or spin–orbit terms, and none is a barrier. Each slab's energy had a search for lower electronic states, spin-polarised ones included (a lighter one in HSE06). Each gas is the lowest of a few shapes, in each functional's own lowest spin, which needn't be the measured ground state.", "starting_surface": "Zr₃₂H₁₆O₇₂, over 107.3 Å². The slab was cut from the bulk crystal, with 4 trilayers, of which the lowest is held. Water was split on it, at places that were sought with the learned potential PET-MAD and ranked in r²SCAN+rVV10. Its back has the same ending, which is held too.", "search": "Basin hopping with short anneals, on the learned potentials PET-MAD-XS and PET-MAD-S (1.6), which have no spin, tried 5,549 structures, with the added atoms on the surface, in its bonds and beneath it. The lowest structures on like materials and with other added elements were also tried here, first on a learned potential. The surface's own atoms could move, but none was added or lost. A structure didn't count if a molecule had come off (but for a hydride that hydrogen bonds hold), if two like added atoms had bonded, if one lay among the held atoms, or if it stood over 6 Å above the starting top. DFT calculated 16 of them and relaxed 9, with PET-MAD-S choosing the optimiser's steps. The lowest in this cell needn't be the real surface's form, nor one that it can reach.", "known_errors": "This surface's values haven't been checked against measurements. On elemental metals, r²SCAN+rVV10 overbound 14 measured adatoms by a mean 12% of their bonds (0.41 eV), and RPBE erred by 5%. Against nine measured enthalpies of reactions among main-group gases, the bare electronic energies were off by a mean 2% (0.16 eV) in r²SCAN+rVV10, 8% in RPBE, 5% in rev-vdW-DF2 and 2% in HSE06. Against four of tungsten's fluorides, which also lack spin–orbit coupling, r²SCAN+rVV10 overbound by a mean 7% (0.9 eV). Removal energies haven't been checked against measurements, and aren't etch rates. They can jump by several eV between coverages, with how well the hole heals. Of about 1,600 whose remaining atoms another calculation also reached, a fifth were over 10% lower with the rest in its lowest known form. RPBE's removal energies can be far below the others'. In one test each on Si, TiN and HfO₂, relaxing the slabs in RPBE at its own volume raised them by 1, 5 and 19% (up to 0.65 eV), which closed under a fifth of that difference. A second search, twice as hard and from another seed, ended over 0.05 eV a cell above or below the first in 3 of 78 plain overlayers, and in 33 of 76 rebuilt layers. Those 33 differed by a median 3% of the mean reaction energy (0.04 eV), and four by over 10%. On the same structures and one k-point, VASP differed from our DFT code by a mean 0.7% in both 173 reaction energies (0.01 eV) and 100 removal energies (0.03 eV).", "lowest_structure_in_r²SCAN+rVV10": "The added atoms lie on the surface, and break none of its back bonds. Still whole: 0 of the 2 HCl.", "reaction_energies_eV (negative is downhill)": [{"reaction": "HCl(g) → HCl(surface, split or whole)", "mean_from_the_starting_surface": {"r²SCAN+rVV10": -1.63, "RPBE": -0.66, "rev-vdW-DF2": -1.39, "HSE06": -1.27}, "methods_on_its_sign": "they agree", "mean_from_1_to_2_in_the_cell": {"r²SCAN+rVV10": -1.68, "RPBE": -0.67, "rev-vdW-DF2": -1.41, "HSE06": -1.35}}], "taking_off_an_atom": {"about": "The energy to take one atom of the surface into the gas, alone or with ligands from within 5 Å. PET-MAD-S ranked up to 12 unlike atoms that have enough within that reach, mostly with only their own and the nearest others, and DFT relaxed what the easiest of those left behind. That had no further search, so each value is an upper bound on its reaction's energy in this cell. A lone atom was taken from a modified site. Bonds and moves are net changes, since a like atom can drop into the hole. Only these products were tried.", "from_this_surface": [{"leaves_as": "H₂O(g)", "its_unpaired_electrons_in_r²SCAN+rVV10": 0, "energy_eV": {"r²SCAN+rVV10": 1.84, "RPBE": 0.51, "rev-vdW-DF2": 1.55, "HSE06": 1.33}, "methods_on_the_sign": "they agree", "bonds_cut": {"Zr–O": 2, "O–H": 1}, "its_ligands": "It had 1 of its 2 ligands, and took 1 from other atoms.", "atoms_tried": 10, "largest_move_of_the_rest_Å": 0.77}]}, "the_modified_layer": {"about": "All in r²SCAN+rVV10, as means over each group. For the surface's own atoms, two numbers are the values before and after the modification. Bonds are judged by distance. A back bond joins two of the starting surface's atoms, other than H and terminal groups, and counts as broken once it's 25% longer or another atom has gone into it. ICOHP (more negative for a stronger covalent bond, and not a bond energy) and the bond order ICOBI come from our DFT code's own, still provisional projection, and compare only between bonds of the same elements. Bader's charges are left out where their basins are in doubt. Löwdin's depend on the projection, and show only trends.", "added_atoms": [{"atoms": "2 Cl, bonded to 1 Zr", "height_over_those_Å": 2.38, "Bader_charge_e": -0.74, "Löwdin_charge_e": -0.51, "Cl–Zr": {"length_Å": 2.6, "ICOHP_eV": -3.27, "ICOBI": 0.54}}, {"atoms": "2 H, bonded to 1 O", "height_over_those_Å": 0.96, "Bader_charge_e": 0.62, "Löwdin_charge_e": 0.41, "H–O": {"length_Å": 0.967, "ICOHP_eV": -9.16, "ICOBI": 0.76}}], "lowest_and_highest_added_atom_over_the_starting_top_Å": [0.19, 0.75], "mean_distance_to_the_nearest_like_added_atom_Å": {"H": 5.13, "Cl": 5.13}, "the_surface's_atoms": [{"atoms": "2 O, bonded to 1 H of the added atoms", "rise_Å": -0.01, "Bader_charge_e": [-1.25, -1.29], "change_of_Löwdin_charge_e": 0.0, "back_bonds_an_atom": {"before": 2.0, "kept": 2.0}, "kept_back_bonds": {"to": "Zr", "length_Å": [1.991, 2.149], "ICOHP_eV": [-6.25, -3.95], "ICOBI": [0.896, 0.493]}}, {"atoms": "2 Zr, bonded to 1 Cl of the added atoms", "rise_Å": 0.07, "Bader_charge_e": [2.65, 2.68], "change_of_Löwdin_charge_e": -0.01, "back_bonds_an_atom": {"before": 6.0, "kept": 6.0}, "kept_back_bonds": {"to": "O", "length_Å": [2.11, 2.145], "ICOHP_eV": [-4.6, -4.13], "ICOBI": [0.612, 0.53]}}], "broken_back_bonds_in_the_cell": 0}, "levels_eV": {"about": "The edges are the highest filled and lowest empty levels on the mesh, from the vacuum over the top face. The whole slab's are often states of its untreated back, so the upper half's take only levels with a third or more of their weight above about the starting slab's middle, and can jump by 1 eV or more as a level crosses that share. They are a thin slab's, which may be surface states, and aren't the bulk's ionisation energy or electron affinity.", "edges": {"r²SCAN+rVV10": {"before": {"whole_slab": [-7.09, -2.69], "upper_half": [-7.09, -2.69]}, "after": {"whole_slab": [-7.28, -3.3], "upper_half": [-7.28, -3.3]}}, "HSE06": {"before": {"whole_slab": [-7.84, -2.32], "upper_half": [-7.84, -2.32]}, "after": {"whole_slab": [-7.91, -2.94], "upper_half": [-7.91, -2.94]}}}, "rise_of_the_vacuum_level_over_the_held_atoms'_potential": {"r²SCAN+rVV10": 0.55, "RPBE": 0.57, "rev-vdW-DF2": 0.51, "HSE06": 0.54}}, "other_structures": {"others_that_r²SCAN+rVV10_relaxed_to_within_0.01_to_0.2_eV_a_cell": 4, "some_with_other_sites_or_bonds (which needn't be the next lowest)": [{"r²SCAN+rVV10_energy_above_this_one_eV_a_cell": 0.54, "added_atoms": "2 Cl bonded to 1 Zr; 2 H bonded to 1 O. Broken bonds of the surface's own: 1."}]}, "structure": {"about": "Relaxed in r²SCAN+rVV10, in Cartesian Å, and without its 76 deepest atoms.", "cell": [[10.255, 0.0, 0.0], [0.0, 10.464, 0.0], [0.0, 0.0, 31.0]], "added": ["Cl 9.70 6.25 14.30", "Cl 4.58 6.25 14.30", "H 2.20 6.59 13.74", "H 7.32 6.59 13.74"], "others": ["H 8.13 3.59 13.90", "H 3.01 3.59 13.90", "H 8.75 8.41 13.49", "H 3.62 8.41 13.49", "H 1.73 0.49 13.04", "H 6.86 0.49 13.04", "O 3.02 9.03 13.03", "O 8.15 9.03 13.03", "O 2.97 3.77 12.96", "O 8.10 3.77 12.96", "O 7.53 1.19 12.87", "O 2.40 1.19 12.87", "O 2.15 6.48 12.78", "O 7.28 6.48 12.78", "H 1.09 5.04 12.64", "H 6.22 5.04 12.64", "O 0.52 9.67 12.29", "O 5.65 9.67 12.28", "O 0.55 4.41 12.12", "O 5.68 4.41 12.12", "Zr 8.98 5.48 11.93", "Zr 3.85 5.48 11.93", "Zr 9.07 0.10 11.83", "Zr 3.94 0.10 11.83", "Zr 1.59 8.16 11.56", "Zr 6.72 8.16 11.56", "Zr 1.74 2.76 11.52", "Zr 6.87 2.76 11.52", "O 10.22 1.76 11.32", "O 5.09 1.76 11.32", "O 10.16 7.01 11.24", "O 5.03 7.01 11.24", "O 8.40 3.99 10.50", "O 3.28 3.99 10.50", "O 8.33 9.22 10.46", "O 3.21 9.22 10.46", "O 2.74 6.51 10.29", "O 7.87 6.51 10.29", "O 2.80 1.28 10.25", "O 7.92 1.28 10.25", "O 0.88 8.77 9.62", "O 6.00 8.77 9.62", "O 0.97 3.45 9.59", "O 6.10 3.44 9.59"]}, "run_times": ["r²SCAN+rVV10 relaxation of the starting surface in our DFT code, with other functionals' single points (120 atoms): 1,897 s on 16 vCPUs (Intel Xeon).", "r²SCAN+rVV10 relaxations of a gas in our DFT code, with other functionals' single points, 2 runs (2 to 3 atoms): 291 to 800 s each on 8 vCPUs (AMD EPYC).", "relaxations with the treatment undone, on the learned potential PET-MAD-S (1.6): 62 s on 16 vCPUs (Intel Xeon).", "HSE06 single points in our DFT code, from r²SCAN+rVV10's states (120 atoms): 1,622 s on 32 vCPUs (AMD EPYC 9755).", "basin hopping on the learned potentials PET-MAD-XS and PET-MAD-S (1.6), 2 runs (124 atoms): 1,424 to 1,739 s each on 16 vCPUs (AMD EPYC).", "r²SCAN+rVV10 relaxations of a coverage's candidates in our DFT code, with other functionals' single points (124 atoms): 2,592 s on 16 vCPUs (Intel Xeon).", "relaxations with a learned potential, and not DFT, 2 runs (124 atoms): 1 to 2 s each on one shared H100.", "r²SCAN+rVV10 relaxations of the surfaces that products leave behind, in our DFT code, with other functionals' single points (121 atoms): 894 s on 16 vCPUs (AMD EPYC).", "HSE06 single points in our DFT code, from r²SCAN+rVV10's states (124 atoms): 74 s on one H100."]}